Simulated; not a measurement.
{"formula": "Eu2ScSbO6", "space_group": "Fm-3m", "property": "Mössbauer parameters", "of": {"nucleus": "121Sb"}, "method": {"name": "r²SCAN", "program": "dft", "known_error": "In our tests its isomer shifts missed 16 measured ones by 0.5 mm/s on average, and its quadrupole couplings missed 83 measured ones of various elements, three of them Sb's, by 10% in the median."}, "notes": ["The parameters are for atoms at rest. Velocities are for the γ ray of 37.13 keV.", "The hyperfine field rests on the calculated magnetic order, leaves out its orbital and dipolar parts, and isn't given as a value. At Sb in Pd₂MnSb it was 15% too large (Phys. Rev. C 13, OSTI 7362589).", "The isomer shift is against InSb, from the density at the nucleus by a straight line that is fitted to the measured shifts of 16 sites. In our tests that line put InSb itself at +0.47 mm/s, and not at zero. How well it ranks similar crystals hasn't been tested.", "The values leave out spin–orbit coupling.", "The remaining notes are on the crystal's structure and ground state.", "r²SCAN can make the volume of a compound of divalent Eu 5% too small.", "r²SCAN puts europium's filled 4f states too high, so the real gap may be much wider than r²SCAN's.", "With spin–orbit coupling a gap in r²SCAN is usually too narrow, so it needn't be nearer the real one than the gap without.", "r²SCAN can choose the wrong magnetic order, or give one to a crystal that really has none."], "caution": "The crystal's structure or ground state is in some doubt; see the notes after the results.", "structure": {"cell": {"a": 8.06}, "sites": [["Eu", "8c", 0.25, 0.25, 0.25], ["Sc", "4a", 0, 0, 0], ["Sb", "4b", 0.5, 0.5, 0.5], ["O", "24e", 0.2561, 0, 0]], "relaxed_in": "r²SCAN", "starting_structure": "a calculated one from the Open Quantum Materials Database"}, "values": {"sites": {"Sb": {"isomer_shift_mm_per_s": 8.89, "quadrupole_coupling_mm_per_s": 0, "contact_hyperfine_field_T": null}}}, "ground_state": {"method": "r²SCAN", "program": "dft", "energy_above_hull_meV_per_atom": 84, "magnetic_order": "ferromagnetic"}, "notes_on_the_results": {"notes": ["At Sb the calculation gives a contact hyperfine field of +6.8 T, counted as positive along the crystal's net spin moment.", "By Löwdin's projections, Sb's valence shell holds 0.90 s and 1.80 p electrons. These counts move charge from anions to cations, so they compare only between sites with like neighbours, and to about 0.03 electron. In a few test crystals an s electron was worth about −19 mm/s of shift, and a p electron +1.", "The remaining notes are on the crystal's structure and ground state.", "Another structure of this formula, one built by analogy with a form of Sr₂ScSbO₆, in space group P2_1/c, lies 28 meV per atom below the crystal.", "Going by its formulas, the lowest mixture of competing phases holds more trivalent Eu than the crystal does. r²SCAN binds that ion too weakly, and so puts the crystal too low against that mixture."]}, "run_times": {"this_property": ["r²SCAN single point with electric field gradients (10 atoms, 8×8×8 k-mesh, spin-polarised): 34 s on 4 vCPUs (Intel Xeon).", "r²SCAN single point (10 atoms, 8×8×8 k-mesh, spin-polarised): 46 s on 4 vCPUs (Intel Xeon).", "Together these used 5.3 vCPU-minutes."]}}